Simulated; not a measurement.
{"formula": "Tl2HgCl3F", "space_group": "Immm", "property": "effective masses", "method": {"name": "r²SCAN+rVV10 without spin–orbit coupling or phonons, as the bare bands' conductivity masses, averaged over each edge's carriers at 300 K", "program": "The DFT code and BoltzTraP2 26.3.1", "known_error": "In our tests against HSE06 with spin–orbit coupling, r²SCAN's mean masses were 8% off for the electrons of 12 semiconductors and 13% off for the holes of nine, which were mostly too light."}, "notes": ["A carrier's mass is the harmonic mean over directions.", "The distance to the next band is the least at one k-point, among the states within 0.1 eV of the edge.", "Spin–orbit coupling on its heavy atoms can change the masses markedly.", "Coordinates of k are in the reciprocal axes of the conventional cell.", "The remaining notes are on the crystal's structure and ground state.", "Without spin–orbit coupling, the gap in r²SCAN+rVV10 of a halide of Tl or Pb is typically about 10% too narrow.", "With spin–orbit coupling a gap in r²SCAN+rVV10 is usually too narrow, so it needn't be nearer the real one than the gap without."], "caution": "Some of these results are doubtful; see the notes after them.", "structure": {"cell": {"a": 4.497, "b": 5.177, "c": 16.115}, "sites": [["Tl", "4i", 0, 0, 0.3568], ["Hg", "2a", 0, 0, 0], ["Cl", "2d", 0.5, 0, 0.5], ["Cl", "4i", 0, 0, 0.1652], ["F", "2b", 0, 0.5, 0.5]], "relaxed_in": "r²SCAN+rVV10", "starting_structure": "a calculated one from the Alexandria database"}, "values": {"electron_mass_mₑ": 0.57, "electron_masses_by_direction_mₑ": {"along c": 0.48, "along b": 0.58, "along a": 0.68}, "electron_density_of_states_mass_mₑ": 0.56, "effective_density_of_conduction_states_at_300_K_per_cm3": 1.1e+19, "conduction_bottom_at": "zone-boundary point k = (0, 0, 1)", "distance_to_the_next_conduction_band_eV": 2.82, "hole_mass_mₑ": 0.64, "hole_masses_by_direction_mₑ": {"along b": 0.34, "along a": 0.59, "along c": 14}, "hole_density_of_states_mass_mₑ": 1.7, "effective_density_of_valence_states_at_300_K_per_cm3": 5.5e+19, "valence_top_at": "zone-boundary point k = (0.5, 0.5, 0)", "distance_to_the_next_valence_band_eV": 0.19}, "ground_state": {"method": "r²SCAN+rVV10", "program": "dft", "energy_above_hull_meV_per_atom": 57, "magnetic_order": "none"}, "notes_on_the_results": {"notes": ["HSE06 puts the valence top at zone-boundary point k = (0, 0.5, 0.5), so the holes' masses may differ from these."]}, "run_times": {"this_property": ["r²SCAN+rVV10 single point with band energies (7 atoms, 64 k-points, bands at 59 k-points): 16 s on 4 vCPUs (Intel Xeon).", "r²SCAN+rVV10 single point with band energies, 5 runs (7 atoms, 64 k-points): from 9 s (bands at 320 k-points) to 14 s (bands at 254 k-points) on 16 vCPUs (Intel Xeon), summing to 59 s.", "BoltzTraP2, band interpolation and Boltzmann transport (7 atoms, 3 bands, 811 irreducible k-points): 22 s on 4 vCPUs (Intel Xeon).", "Together these used 18 vCPU-minutes."]}}